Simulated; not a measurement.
{"formula": "RhAu3Zn7", "space_group": "Cmcm", "property": "relaxed structure and formation energy", "method": {"name": "r²SCAN", "program": "dft", "known_error": "On alloys and other crystals with few anions or none in our tests, it missed measured formation enthalpies by 0.05 eV per atom and volumes by 1.5% on average. Its competing phases and elements may have used any of our builds. Put on one zero, their energies agreed within 0.13 meV per atom in nine of ten, but about one magnetic run in fifty ended in another state."}, "notes": ["The values with spin–orbit coupling rest on a further run, with no atom moved. All the others leave it out.", "The hull is built from a list of measured and predicted phases of these elements, in the same method. Most of those were relaxed by a learned potential and then loosely by DFT, which in a few left the potential's cell as it was.", "In our tests the cohesive energies of 22 transition metals missed by 0.4 eV per atom on average, and a compound carries its elements' errors in proportion.", "The states at the Fermi level are averaged over about 0.1 eV.", "A label such as Au1 counts that element's sites, in the structure's order.", "The formation energy is relative to fcc Rh, fcc Au and hcp Zn.", "Our list of phases has no other structure of this formula, so none was compared."], "structure": {"cell": {"a": 2.854, "b": 21.483, "c": 11.011}, "sites": [["Rh", "4c", 0, 0.091, 0.25], ["Au", "4c", 0, 0.2371, 0.25], ["Au", "8f", 0, 0.0843, 0.5614], ["Zn", "4c", 0, 0.3712, 0.25], ["Zn", "8f", 0, 0.2104, 0.5718], ["Zn", "8f", 0, 0.3448, 0.6037], ["Zn", "8f", 0, 0.4834, 0.6245]], "relaxed_in": "r²SCAN", "before_relaxation": {"source": "a calculated one from the Alexandria database", "space_group": "Cmcm", "cell": {"a": 2.853, "b": 21.524, "c": 11.484}, "sites": [["Rh", "4c", 0, 0.0928, 0.25], ["Au", "4c", 0, 0.2365, 0.25], ["Au", "8f", 0, 0.0841, 0.5645], ["Zn", "4c", 0, 0.3691, 0.25], ["Zn", "8f", 0, 0.211, 0.5738], ["Zn", "8f", 0, 0.3454, 0.6014], ["Zn", "8f", 0, 0.4819, 0.626]]}}, "values": {"formation_energy_eV_per_atom": -0.213, "energy_above_hull_meV_per_atom": 65, "cohesive_energy_eV_per_atom": 2.58, "band_gap_eV": 0.0, "states_at_fermi_level_per_eV_per_atom": 0.28, "unenhanced_sommerfeld_coefficient_mJ_per_K2_per_mol_of_atoms": 0.65, "density_g_per_cm3": 11.33, "volume_Å3_per_atom": 15.34, "magnetic_order": "none", "formation_energy_with_spin_orbit_eV_per_atom": -0.22, "band_gap_with_spin_orbit_eV": 0.0, "states_at_fermi_level_with_spin_orbit_per_eV_per_atom": 0.28, "dimensions_of_bonding": 3, "is_polar": false, "nearest_neighbours_Å": {"Rh–Zn": 2.55, "Au–Zn": 2.67}, "neighbours": {"Rh": "8 Zn (4 at 2.55 and 4 at 2.56 Å), 2 Rh at 2.85 Å and 1 Au at 3.14 Å", "Au1": "9 Zn (4 at 2.67, 4 at 2.78 and 1 at 2.88 Å), 2 Au at 2.85 Å and 1 Rh at 3.14 Å", "Au2": "9 Zn at 2.69 to 2.89 Å and 2 Au at 2.85 Å", "Zn1": "5 Au (4 at 2.69 and 1 at 2.88 Å) and 6 Zn (2 at 2.85 and 4 at 2.99 Å)", "Zn2": "3 Au (2 at 2.67 and 1 at 2.71 Å) and 9 Zn at 2.68 to 2.99 Å [cuboctahedron]", "Zn3": "2 Rh at 2.56 Å, 6 Zn at 2.68 to 2.99 Å and 4 Au (2 at 2.77 and 2 at 2.78 Å)", "Zn4": "2 Rh at 2.55 Å, 4 Au (2 at 2.69 and 2 at 2.89 Å) and 5 Zn at 2.76 to 2.99 Å"}, "lowest_mixture_of_other_formulas": [{"formula": "AuZn", "space_group": "P2_13", "share_of_atoms": 0.455, "formation_energy_eV_per_atom": -0.232, "structure_is_by_analogy": true}, {"formula": "RhZn3", "space_group": "I4/mmm", "share_of_atoms": 0.364, "formation_energy_eV_per_atom": -0.386, "structure_is_from": "Alexandria"}, {"formula": "AuZn3", "space_group": "Pm-3n", "share_of_atoms": 0.182, "formation_energy_eV_per_atom": -0.18, "structure_is_from": "the Materials Project"}], "energy_above_that_mixture_meV_per_atom": 65}, "notes_on_the_results": {"notes": ["DFT reaches this structure both by itself and after a learned potential has taken the relaxation's first steps. No distortion of lower symmetry was looked for, except any that an order of spins or orbitals brings, so the crystal may be unstable against one.", "The AuZn in the mixture lies 10 meV per atom below a measured form, which is in space group Pm-3m (COD 1510322).", "No lower state came from starting with parallel or opposed spins."]}, "run_times": {"relaxation_and_ground_state": ["The learned potential PET-MAD, first guess at the structure, which DFT may not use (22 atoms): 13 s on 4 vCPUs (AMD EPYC).", "r²SCAN single point, 2 runs (22 atoms, 40 k-points, spin-polarised): 63 to 64 s each on 4 vCPUs (Intel Xeon).", "r²SCAN single point, 18 runs: from 10 s (22 atoms, 320 k-points) to 2.1 min (44 atoms, 72 k-points, spin-polarised, light settings) on 16 vCPUs, summing to 13 min.", "r²SCAN relaxation, 5 runs (22 atoms): from 14 s (80 k-points, 5 steps) to 95 s (320 k-points, 10 steps) on 16 vCPUs, summing to 4.4 min.", "r²SCAN single point with band energies (22 atoms, 180 k-points, bands at 184 k-points): 76 s on 16 vCPUs (Intel Xeon).", "r²SCAN single point with density of states (22 atoms, 80 k-points, 640-point k-mesh for the density of states): 37 s on 16 vCPUs (Intel Xeon).", "r²SCAN+SOC single point with density of states (22 atoms, 80 k-points, 640-point k-mesh for the density of states): 2.2 min on 16 vCPUs (Intel Xeon).", "Together these used 5.9 vCPU-hours."]}}